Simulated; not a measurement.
{"formula": "Hf4NiGa", "space_group": "I422", "property": "Bader charges", "method": {"name": "r²SCAN, with Bader's analysis of the density", "program": "our DFT code", "known_error": "In our tests on over 100 crystals, our DFT code's and VASP's mean charges of an element differed by 0.01 e in the median, and by about 0.3 e at most, in perchlorates, where our DFT code's match a calculation with all the electrons."}, "notes": ["A Bader charge is not an oxidation state: in a salt it's usually smaller, and in an alloy it also counts how the atoms share the space.", "Our own script averages the atoms' charges, and gives any maximum of the density on a bond between two like atoms of a non-metal or metalloid to those atoms.", "Electrons between the atoms, as in an electride, count as an atom's unless the density has a maximum there.", "The values leave out spin–orbit coupling."], "caution": "The crystal's structure or ground state is in some doubt; see the notes after the results.", "values": {"mean_charges_e": {"Hf": 0.75, "Ni": -1.47, "Ga": -1.53}, "mean_basin_volumes_Å3": {"Hf": 18.4, "Ni": 18.4, "Ga": 20.1}}, "structure": {"cell": {"a": 6.582, "c": 5.169}, "sites": [["Hf", "8j", 0.1579, 0.6579, 0.25], ["Ni", "2a", 0, 0, 0], ["Ga", "2b", 0, 0, 0.5]], "relaxed_in": "r²SCAN", "starting_structure": "a calculated one from the Open Quantum Materials Database"}, "ground_state": {"method": "r²SCAN", "program": "our DFT code", "energy_above_hull_meV_per_atom": 54, "magnetic_order": "none"}, "notes_on_the_results": {"notes": ["The remaining notes are on the crystal's structure and ground state.", "Another structure of this formula, one from Alexandria in space group P4/mcc, lies 28 meV per atom below the crystal."]}, "run_times": {"this_property": ["Our DFT code, r²SCAN single point with Bader charges (6 atoms, 768 k-points): 70 s on 4 vCPUs (Intel Xeon)."]}}